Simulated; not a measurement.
{"formula": "KLiTiF6", "space_group": "P312", "property": "spin–orbit splittings at the band edges", "method": {"name": "r²SCAN with spin–orbit coupling", "program": "dft", "known_error": "In our tests on 11 semiconductors with no atom heavier than tellurium, r²SCAN's split-off energies were typically 5% under the measured ones (in Carrier and Wei, arXiv:cond-mat/0403409), while its gaps are usually too narrow, and its spin splittings have had only one test against measurement (Sakano et al., arXiv:1205.3005)."}, "notes": ["The bands, and so the gap, were made self-consistent with spin–orbit coupling, with no atom moved.", "Coordinates of k are in the reciprocal axes of the conventional cell.", "The remaining notes are on the crystal's structure and ground state.", "The gap of a halide in r²SCAN is typically 25 to 35% too narrow, by our tests."], "structure": {"cell": {"a": 5.189, "c": 5.694}, "sites": [["K", "1a", 0, 0, 0], ["Li", "1d", "1/3", "2/3", 0.5], ["Ti", "1f", "2/3", "1/3", 0.5], ["F", "6l", 0.3892, 0.0207, 0.3122]], "relaxed_in": "r²SCAN", "starting_structure": "a calculated one from the Alexandria database"}, "values": {"r²SCAN_gap_without_the_coupling_eV": 5.64, "r²SCAN_gap_with_the_coupling_eV": 5.62, "valence_top_at": "near k = (0.33, 0, 0)", "conduction_bottom_at": "Γ", "valence_spin_splitting_meV": 16, "conduction_spin_splitting_meV": 0, "conduction_spin_splitting_coefficient_α_eV_Å": "under 0.05"}, "ground_state": {"method": "r²SCAN", "program": "dft", "energy_above_hull_meV_per_atom": 8, "magnetic_order": "none"}, "notes_on_the_results": {"notes": ["Without the coupling, the conduction edge at Γ has three levels within 102 meV. With it, the second pair of levels there lies 93 meV higher than the first, and the third 119 meV higher. The closest fit to one threefold level has a split-off energy of 36 meV. That doesn't count as a value, since unrelated levels can fit so small an energy by chance.", "Without the coupling, the valence edge isn't a threefold level that lies clear of the other bands, so it gets no split-off energy.", "Spins at the valence edge: the band's two branches lie 16 meV apart. The edge is a valley away from the k-points at which time reversal makes them meet, so it has no linear coefficient. Of such points the band comes nearest to the edge at M, 23 meV lower, near which its branches part by 2αk, with α of 0.07 eV Å along [2 1 0] and next to nothing across it.", "Spins at the conduction edge: the band's two branches lie within 1 meV of each other. Near Γ they have no splitting that is linear in k, or one with a coefficient under 0.05 eV Å. The fit gives about 0.008, which is too small to be resolved here."]}, "run_times": {"this_property": ["r²SCAN+SOC single point with band energies (9 atoms, 81 k-points, with a search for the band edges over many further k-points): 21 s on 16 vCPUs (Intel Xeon)."]}}